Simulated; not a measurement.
{"formula": "Ti5TaSn2", "space_group": "P-4m2", "property": "relaxed structure and formation energy", "method": {"name": "r²SCAN", "program": "dft", "known_error": "On alloys and other crystals with few anions or none in our tests, it missed measured formation enthalpies by 0.05 eV per atom and volumes by 1.5% on average. Its competing phases and elements may have used any of our builds. Put on one zero, their energies agreed within 0.13 meV per atom in nine of ten, but about one magnetic run in fifty ended in another state."}, "notes": ["A learned potential took the relaxation's first steps, and DFT finished it. No distortion of lower symmetry was looked for, except any that an order of spins or orbitals brings, so the crystal may be unstable against one.", "The values with spin–orbit coupling rest on a further run, with no atom moved and the spins started along c. All the others leave it out.", "The hull is built from a list of measured and predicted phases of these elements, in the same method. Most of those were relaxed by a learned potential and then loosely by DFT, which in a few left the potential's cell as it was.", "In our tests the cohesive energies of 22 transition metals missed by 0.4 eV per atom on average, and a compound carries its elements' errors in proportion.", "The states at the Fermi level are averaged over about 0.1 eV.", "A label such as Ti1 counts that element's sites, in the structure's order.", "The formation energy is relative to ω-Ti (lower in r²SCAN than its usual form), bcc Ta and grey Sn.", "Our list of phases has no other structure of this formula, so none was compared.", "r²SCAN puts grey tin, the reference for Sn, about 0.1 eV per atom too far below white tin, the metal (against the real difference in Mehl et al., arXiv:2010.07168). So a metal's formation energy can be about 0.1 eV too high for each Sn atom, as our fit to measured intermetallics also finds, with a wide scatter. That changes its energy above the hull only where elemental Sn is a competing phase.", "r²SCAN can give a metal moments that are too large, or that the real one lacks, and can choose the wrong order."], "structure": {"cell": {"a": 5.268, "c": 5.248}, "sites": [["Ti", "1a", 0, 0, 0], ["Ti", "4k", 0.2484, 0.5, 0.2605], ["Ta", "1d", 0, 0, 0.5], ["Sn", "2g", 0, 0.5, 0.7559]], "relaxed_in": "r²SCAN", "before_relaxation": {"source": "a calculated one from the Open Quantum Materials Database", "space_group": "P-4m2", "cell": {"a": 5.224, "c": 5.265}, "sites": [["Ti", "1a", 0, 0, 0], ["Ti", "4k", 0.248, 0.5, 0.2633], ["Ta", "1d", 0, 0, 0.5], ["Sn", "2g", 0, 0.5, 0.7616]]}}, "values": {"formation_energy_eV_per_atom": -0.286, "energy_above_hull_meV_per_atom": 36, "cohesive_energy_eV_per_atom": 5.02, "band_gap_eV": 0.0, "states_at_fermi_level_per_eV_per_atom": 1.0, "unenhanced_sommerfeld_coefficient_mJ_per_K2_per_mol_of_atoms": 2.36, "density_g_per_cm3": 7.5, "volume_Å3_per_atom": 18.21, "magnetic_order": "ferromagnetic", "kind_of_order_is_decided_in_this_method": true, "net_moment_μB_per_formula_unit": 4.73, "formation_energy_with_spin_orbit_eV_per_atom": -0.286, "band_gap_with_spin_orbit_eV": 0.0, "states_at_fermi_level_with_spin_orbit_per_eV_per_atom": 0.98, "dimensions_of_bonding": 3, "is_polar": false, "nearest_neighbours_Å": {"Ti–Ta": 2.62, "Ti–Ti": 2.62, "Ti–Sn": 2.91}, "neighbours": {"Ti1": "2 Ta at 2.62 Å (180° apart), 4 Sn at 2.93 Å and 8 Ti at 3.24 Å", "Ti2": "8 Ti (2 at 2.62 to 2.65 and 6 at 3.14 to 3.32 Å), 4 Sn (1 at 2.91 and 3 at 2.95 Å) and 2 Ta at 3.20 Å", "Ta": "10 Ti (2 at 2.62 and 8 at 3.20 Å, the nearest two 180° apart) and 4 Sn at 2.96 Å", "Sn": "10 Ti (2 at 2.91, 2 at 2.93 and 6 at 2.95 Å) and 2 Ta at 2.96 Å [icosahedron]"}, "lowest_mixture_of_other_formulas": [{"formula": "Ti2TaSn", "space_group": "Cmcm", "share_of_atoms": 0.5, "formation_energy_eV_per_atom": -0.299, "structure_is_by_analogy": true}, {"formula": "Ti3Sn", "space_group": "Pm-3n", "share_of_atoms": 0.5, "formation_energy_eV_per_atom": -0.344, "structure_is_by_analogy": true}], "energy_above_that_mixture_meV_per_atom": 36}, "run_times": {"relaxation_and_ground_state": ["The learned potential PET-MAD, first guess at the structure, which DFT may not use (8 atoms): 13 s on 4 vCPUs (AMD EPYC).", "r²SCAN single point, 9 runs (8 atoms): from 13 s (54 k-points, spin-polarised) to 2.8 min (320 k-points, spin-polarised, light settings) on 4 vCPUs (AMD EPYC), summing to 7.3 min.", "r²SCAN single point, 13 runs (spin-polarised): from 19 s (16 atoms, 196 k-points, light settings) to 64 s (16 atoms, 160 k-points, light settings) on 16 vCPUs (AMD EPYC), summing to 7.0 min.", "r²SCAN relaxation, 4 runs (spin-polarised): from 24 s (8 atoms, 250 k-points, 6 steps) to 41 s (16 atoms, 5×5×5 k-mesh, 5 steps) on 16 vCPUs (AMD EPYC), summing to 2.5 min.", "r²SCAN single point with band energies (8 atoms, 600 k-points, bands at 157 k-points, spin-polarised): 30 s on 16 vCPUs (AMD EPYC).", "r²SCAN single point with density of states (8 atoms, 128 k-points, 1,024-point k-mesh for the density of states, spin-polarised): 18 s on 16 vCPUs (AMD EPYC).", "r²SCAN+SOC single point with density of states (8 atoms, 128 k-points, 1,024-point k-mesh for the density of states): 34 s on 16 vCPUs (AMD EPYC).", "Together these used 3.4 vCPU-hours."]}}